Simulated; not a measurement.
{"formula": "BaZr(AsO4)2", "space_group": "C2/m", "property": "electronic permittivity and Born charges", "method": {"name": "HSE06 perturbation theory, with the ions held, on the structure from r²SCAN", "program": "dft", "known_error": "In our tests of HSE06 on 19 crystals without moments, the electronic permittivity was typically 2% from the measured one, and at worst 35% too low."}, "notes": ["The indices and the reflectance, at normal incidence, hold well below the gap and above the vibrations, and the polarisability is by Clausius and Mossotti's relation. A single permittivity is a mean over directions, and the single index and the reflectance follow from the mean electronic permittivity. The principal indices are listed lowest first, and the birefringence is their spread.", "Tensors have x along a and y in the plane of a and b, and a Born tensor is that of the atom at its site's listed position, with a row for each direction of the field. An element's sites are numbered in the structure's order.", "The structure's stability wasn't tested in HSE06.", "The remaining notes are on the crystal's structure and ground state.", "The gap in r²SCAN is typically 20 to 30% too narrow, by our tests."], "values": {"electronic_permittivity": 2.96, "refractive_index": 1.72, "principal_refractive_indices": [1.714, 1.724, 1.724], "birefringence": 0.01, "reflectance_below_the_gap": 0.07, "electronic_polarisability_Å3_per_formula_unit": 18.2, "electronic_permittivity_tensor": [[2.96, 0, 0.02], [0, 2.97, 0], [0.02, 0, 2.95]], "born_charges_e": [{"site": "Ba", "mean": 2.72, "tensor": [[2.55, 0, 0.1], [0, 2.44, 0], [-0.35, 0, 3.16]]}, {"site": "Zr", "mean": 5.44, "tensor": [[5.9, 0, -1.04], [0, 5.5, 0], [1.02, 0, 4.91]]}, {"site": "As", "mean": 3.77, "tensor": [[3.77, 0, 0.5], [0, 4.12, 0], [-0.21, 0, 3.42]]}, {"site": "O1", "mean": -2.06, "tensor": [[-3.38, 0, -1.06], [0, -1.18, 0], [-1.05, 0, -1.62]]}, {"site": "O2", "mean": -1.63, "tensor": [[-1.65, 0, 0.21], [0, -1.34, 0], [0.45, 0, -1.89]]}, {"site": "O3", "mean": -2.08, "tensor": [[-1.48, -0.88, 0.41], [-0.77, -2.79, 0.81], [0.24, 0.55, -1.97]]}]}, "structure": {"cell": {"a": 8.633, "b": 5.59, "c": 7.992, "beta": 93.53}, "sites": [["Ba", "2a", 0, 0, 0], ["Zr", "2c", 0, 0, 0.5], ["As", "4i", 0.3689, 0, 0.7183], ["O", "4i", 0.233, 0, 0.5587], ["O", "4i", 0.3069, 0, 0.9104], ["O", "8j", 0.0199, 0.2527, 0.3067]], "relaxed_in": "r²SCAN", "starting_structure": "a calculated one from the Materials Project"}, "ground_state": {"method": "r²SCAN", "program": "dft", "energy_above_hull_meV_per_atom": 0, "magnetic_order": "none"}, "run_times": {"this_property": ["HSE06 single point (12 atoms, 18 k-points): 10 s on 16 vCPUs (AMD EPYC).", "HSE06 DFPT permittivity and Born charges with their ground state (12 atoms, 18 k-points, further k-points of its own for the field's response): 52 s on 16 vCPUs (AMD EPYC).", "Together these used 17 vCPU-minutes."]}}